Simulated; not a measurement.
{"formula": "Na2CuPt2O6", "space_group": "C2/m", "property": "Bader charges", "method": {"name": "r²SCAN+U (U = 3 eV on Cu), with Bader's analysis of the density", "program": "our DFT code", "known_error": "In our tests on over 100 crystals, our DFT code's and VASP's mean charges of an element differed by 0.01 e in the median, and by about 0.3 e at most, in perchlorates, where our DFT code's match a calculation with all the electrons."}, "notes": ["A Bader charge is not an oxidation state: in a salt it's usually smaller, and in an alloy it also counts how the atoms share the space.", "Our own script averages the atoms' charges, and gives any maximum of the density on a bond between two like atoms of a non-metal or metalloid to those atoms.", "The values leave out spin–orbit coupling.", "The remaining notes are on the crystal's structure and ground state.", "In our tests on ten oxides and oxychlorides of divalent Cu, the gap in r²SCAN with a U missed measured ones by 0.4 eV on average, and was from 1.0 too narrow to 0.4 too wide.", "r²SCAN+U can choose the wrong magnetic order, or give one to a crystal that really has none.", "Where Cu is beyond divalent, the gap and the moments can be false: r²SCAN with a U gave both to LaCuO₃, whose films are paramagnetic metals (Wang et al., arXiv:2504.07369, 2025)."], "caution": "The crystal's structure or ground state is in some doubt; see the notes after the results.", "values": {"mean_charges_e": {"Na": 0.88, "Cu": 1.2, "Pt": 1.55, "O": -1.01}, "mean_basin_volumes_Å3": {"Na": 8.1, "Cu": 9.4, "Pt": 13.2, "O": 13.2}}, "structure": {"cell": {"a": 5.244, "b": 9.46, "c": 5.571, "beta": 107.42}, "sites": [["Na", "4g", 0, 0.1601, 0], ["Cu", "2c", 0, 0, 0.5], ["Pt", "4h", 0, 0.3348, 0.5], ["O", "4i", 0.2655, 0, 0.3161], ["O", "8j", 0.2318, 0.1791, 0.697]], "relaxed_in": "r²SCAN+U (U = 3 eV on Cu)", "starting_structure": "a calculated one from the Alexandria database"}, "ground_state": {"method": "r²SCAN+U", "program": "our DFT code", "energy_above_hull_meV_per_atom": 0, "magnetic_order": "antiferromagnetic", "kind_of_order_is_decided_in_this_method": false}, "notes_on_the_results": {"notes": ["The remaining notes are on the crystal's structure and ground state.", "The magnetic order is undecided, since the lowest states are too close to rank with confidence.", "The gap depends on the order: in r²SCAN+U and on the same k-points, another state, with a net moment of 1.0 μB per formula unit, has a gap that is 0.18 eV narrower."]}, "run_times": {"this_property": ["Our DFT code, r²SCAN+U single point with Bader charges (22 atoms, 144 k-points, spin-polarised): 47 s on 16 vCPUs (Intel Xeon)."]}}